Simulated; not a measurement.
{"formula": "Bi4SiSe7", "space_group": "P-3m1", "property": "dielectric response", "method": {"name": "r²SCAN perturbation theory for the field, and r²SCAN+rVV10 finite displacements for the vibrations, at 0 K", "program": "dft", "known_error": "In our tests of r²SCAN on salts of Pb or Bi, without spin–orbit coupling, the electronic permittivity was typically 26% too low where it was over 10 (6 crystals)."}, "notes": ["The indices and the reflectance, at normal incidence, hold well below the gap and above the vibrations, and the polarisability is by Clausius and Mossotti's relation. A single permittivity is a mean over directions, and the single index and the reflectance follow from the mean electronic permittivity. The principal indices are listed lowest first, and the birefringence is their spread.", "Tensors have x along a and y in the plane of a and b, and a Born tensor is that of the atom at its site's listed position, with a row for each direction of the field. An element's sites are numbered in the structure's order.", "The listed frequencies are harmonic, at Γ and transverse, with each degenerate set given once, and a negative one is imaginary. Stability away from Γ wasn't calculated.", "The remaining notes are on the crystal's structure and ground state.", "The ground state's two gaps alone don't show whether spin–orbit coupling has inverted the bands.", "Without spin–orbit coupling, the gap in r²SCAN+rVV10 of a compound of Pb, Bi or Po can be far wider than the real one, as it is in PbTe and Bi₂Te₃.", "With spin–orbit coupling a gap in r²SCAN+rVV10 is usually too narrow, unless the bands are inverted, so it needn't be nearer the real one than the gap without."], "caution": "Some of these results are doubtful; see the notes after them.", "structure": {"cell": {"a": 4.093, "c": 22.798}, "sites": [["Bi", "2d", "1/3", "2/3", 0.152], ["Bi", "2d", "1/3", "2/3", 0.4143], ["Si", "1a", 0, 0, 0], ["Se", "1b", 0, 0, 0.5], ["Se", "2c", 0, 0, 0.2214], ["Se", "2d", "1/3", "2/3", 0.655], ["Se", "2d", "1/3", "2/3", 0.9355]], "relaxed_in": "r²SCAN+rVV10", "starting_structure": "a calculated one from the Alexandria database"}, "values": {"static_permittivity": null, "electronic_permittivity": 18.8, "ionic_permittivity": null, "refractive_index": 4.33, "principal_refractive_indices": [3.629, 4.641, 4.641], "birefringence": 1.012, "reflectance_below_the_gap": 0.39, "electronic_polarisability_Å3_per_formula_unit": 67.5, "static_permittivity_tensor": null, "electronic_permittivity_tensor": [[21.5, 0, 0], [0, 21.5, 0], [0, 0, 13.2]], "born_charges_e": [{"site": "Bi1", "mean": 5.6, "tensor": [[6.97, 0, 0], [0, 6.97, 0], [0, 0, 2.86]]}, {"site": "Bi2", "mean": 5.21, "tensor": [[6.37, 0, 0], [0, 6.37, 0], [0, 0, 2.9]]}, {"site": "Si", "mean": 5.21, "tensor": [[6.85, 0, 0], [0, 6.85, 0], [0, 0, 1.93]]}, {"site": "Se1", "mean": -4.39, "tensor": [[-4.7, 0, 0], [0, -4.7, 0], [0, 0, -3.76]]}, {"site": "Se2", "mean": -3.52, "tensor": [[-4.68, 0, 0], [0, -4.68, 0], [0, 0, -1.19]]}, {"site": "Se3", "mean": -3.03, "tensor": [[-4.04, 0, 0], [0, -4.04, 0], [0, 0, -1.01]]}, {"site": "Se4", "mean": -4.68, "tensor": [[-5.69, 0, 0], [0, -5.69, 0], [0, 0, -2.65]]}], "infrared_active_frequencies_cm-1": [-83, 16, 25, 73, 87, 115, 135, 139, 157, 173, 185, 245], "permittivity_that_each_adds": null, "other_optical_frequencies_cm-1": [31, 40, 50, 72, 116, 134, 137, 154, 186, 188], "highest_polar_longitudinal_frequency_cm-1": 248}, "ground_state": {"method": "r²SCAN+rVV10", "program": "dft", "energy_above_hull_meV_per_atom": 112, "magnetic_order": "none"}, "notes_on_the_results": {"notes": ["The least direct gap is only 0.60 eV in r²SCAN+rVV10, whose gaps are usually too narrow, and spin–orbit coupling is left out, so the electronic permittivity and the figures that follow from it may be far off.", "The static permittivity is too unsure to count as a result. A vibration at Γ is imaginary, at 83i cm⁻¹, so in r²SCAN+rVV10 the crystal would distort, unless zero-point motion or heat holds it. The ions' response holds only at a minimum. Moving the atoms along the vibration at 83i cm⁻¹ would lower the space group to Cm or C2, or further, depending on how its components are combined. From the electrons and the real vibrations alone, the static permittivity would be 51.0 in the plane of a and b and 17.5 along c, with a mean of 39.8. That leaves out a polar vibration that came out imaginary or at zero, so a real crystal's value may be far higher for a field along that vibration's dipole.", "The lowest optical vibration's kinetic energy is 65% Si and 27% Se, and the highest one's 86% Si and 12% Se.", "By site, the lowest vibration's kinetic energy is 65% Si and 20% Se4.", "Spin–orbit coupling more than halves the gap in r²SCAN+rVV10, so these values, which leave it out, may be far off.", "The structure's symmetry forbids piezoelectricity."]}, "run_times": {"this_property": ["r²SCAN+rVV10 finite-difference Γ-point phonons with their ground state (12 atoms, 144 k-points): 1.8 min on 16 vCPUs (AMD EPYC).", "r²SCAN DFPT permittivity and Born charges with their ground state (12 atoms, 144 k-points, 441-point k-mesh for the density and further k-points of its own for the field's response): 78 s on 16 vCPUs (AMD EPYC).", "Together these used 50 vCPU-minutes."]}}